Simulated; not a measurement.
{"formula": "MnBPO4(OH)2", "space_group": "P3_221", "property": "Bader charges", "method": {"name": "r²SCAN+U (U = 1.7 eV on Mn), with Bader's analysis of the density", "program": "our DFT code", "known_error": "In our tests on over 100 crystals, our DFT code's and VASP's mean charges of an element differed by 0.01 e in the median, and by about 0.3 e at most, in perchlorates, where our DFT code's match a calculation with all the electrons."}, "notes": ["Sites are numbered by element in the order of the structure's list, and are given only where an element's atoms differ by 0.05 e or more.", "A Bader charge is not an oxidation state: in a salt it's usually smaller, and in an alloy it also counts how the atoms share the space.", "Our own script averages the atoms' charges, and gives any maximum of the density on a bond between two like atoms of a non-metal or metalloid to those atoms.", "The remaining notes are on the crystal's structure and ground state.", "In our tests on oxides of divalent Mn or Ni, the gap in r²SCAN with a U was mostly too narrow, by up to 1.8 eV.", "r²SCAN+U can choose the wrong magnetic order, or give one to a crystal that really has none."], "values": {"mean_charges_e": {"Mn": 1.62, "H": 0.63, "B": 2.45, "P": 3.89, "O": -1.54}, "charges_of_unlike_sites_e": {"O1": -1.57, "O2": -1.62, "O3": -1.57, "O4": -1.43, "O5": -1.44, "O6": -1.6}, "mean_basin_volumes_Å3": {"Mn": 10.5, "H": 1.9, "B": 1.1, "P": 2.8, "O": 14.7}}, "structure": {"cell": {"a": 7.559, "c": 12.937}, "sites": [["Mn", "3a", 0.123, 0, "2/3"], ["Mn", "3b", 0.2557, 0, "1/6"], ["H", "6c", 0.024, 0.6262, 0.733], ["H", "6c", 0.285, 0.5995, 0.9291], ["B", "6c", 0.2404, 0.5483, 0.4621], ["P", "6c", 0.0881, 0.3334, 0.0986], ["O", "6c", 0.0137, 0.2248, 0.6657], ["O", "6c", 0.0453, 0.4571, 0.5173], ["O", "6c", 0.0773, 0.8658, 0.5101], ["O", "6c", 0.1544, 0.7507, 0.7249], ["O", "6c", 0.2087, 0.5852, 0.8659], ["O", "6c", 0.2454, 0.7146, 0.3975]], "relaxed_in": "r²SCAN+U (U = 1.7 eV on Mn)", "starting_structure": "a measured one from the Crystallography Open Database"}, "ground_state": {"method": "r²SCAN+U", "program": "our DFT code", "energy_above_hull_meV_per_atom": 0, "magnetic_order": "ferrimagnetic"}, "notes_on_the_results": {"notes": ["The remaining notes are on the crystal's structure and ground state.", "Its opposed Mn moments are equal, as in an antiferromagnet, and it counts as ferrimagnetic only because no symmetry relates their sites."]}, "run_times": {"this_property": ["Our DFT code, r²SCAN+U single point with Bader charges (66 atoms, 72 k-points, spin-polarised): 4.0 min on 16 vCPUs (Intel Xeon)."]}}